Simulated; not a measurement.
{"formula": "AcUZrS6", "space_group": "P-31c", "property": "refractive index and optical absorption", "method": {"name": "r²SCAN+rVV10 by independent particles, moved to HSE06's gap, without excitons, local fields, phonons or spin–orbit coupling", "program": "dft", "known_error": "We have no test on magnets, and in our tests on 54 other crystals with direct gaps over 1.2 eV, it missed the refractive index measured below the gap by 3% on average."}, "notes": ["Spin–orbit coupling, which is left out, splits a partly filled f shell, and may change the gap and this spectrum markedly.", "The onsets share the error of HSE06's gap. We have no test on such magnets, and in our tests on four magnetic dioxides of actinides HSE06 missed the measured gap by 0.3 eV on average.", "The remaining notes are on the crystal's structure and ground state.", "A partly filled 5f shell has several states in r²SCAN, and a calculation can end in one that is up to 0.1 eV per atom above the lowest, with another gap and another ranking of the magnetic orders.", "The ground state's moments on uranium are the spins alone, without the orbital moments that spin–orbit coupling brings. The real moments on uranium, and their order, may be quite different, or they may vanish.", "r²SCAN puts the filled 5f levels of uranium too high and the empty ones too low, so the real gap may be much wider than r²SCAN's.", "With spin–orbit coupling a gap in r²SCAN+rVV10 is usually too narrow, so it needn't be nearer the real one than the gap without.", "r²SCAN+rVV10 can choose the wrong magnetic order, or give one to a crystal that really has none."], "caution": "Some of these results are doubtful; see the notes after them.", "structure": {"cell": {"a": 6.697, "c": 12.55}, "sites": [["Ac", "2b", 0, 0, 0], ["U", "2c", "1/3", "2/3", 0.25], ["Zr", "2d", "2/3", "1/3", 0.25], ["S", "12i", 0.0055, 0.3749, 0.6318]], "relaxed_in": "r²SCAN+rVV10", "starting_structure": "a calculated one from the Alexandria database"}, "values": {"refractive_index_at_long_wavelengths": 2.47, "electronic_permittivity": 6.1, "refractive_index_at_589_nm": 2.64, "refractive_index_at_589_nm_by_polarisation": {"across c": 2.7, "along c": 2.54}, "birefringence_at_long_wavelengths": 0.123, "birefringence_at_589_nm": 0.161, "abbe_number": null, "onset_of_direct_absorption_at_1_per_μm_eV": 3.05, "onset_above_band_gap_eV": 0.54, "onset_of_direct_absorption_at_10_per_μm_eV": 3.43, "direct_absorption_at_589_nm_per_μm": 0, "efficiency_of_an_ideal_solar_cell_0.5_μm_thick_by_direct_absorption_percent": 4.6}, "ground_state": {"method": "r²SCAN+rVV10", "program": "dft", "energy_above_hull_meV_per_atom": 92, "magnetic_order": "antiferromagnetic"}, "notes_on_the_results": {"notes": ["Every transition is moved up by 1.28 eV, which makes the least direct gap 2.51 eV, as in HSE06. That is also its band gap.", "The transition across r²SCAN+rVV10's least direct gap is forbidden or nearly so: its Kane energy 2|p|²/m is under 0.01 eV. The first transition at that point whose mean Kane energy is 1 eV or more lies 1.27 eV higher.", "Direct absorption that is under 1 per μm, but can still matter in a thick piece, begins at the least direct gap of 2.51 eV.", "Some polarisation reaches 1 per μm at 2.86 eV, and at 3.06 eV all of them do, a spread of 0.20 eV. By axis, it is first reached at 3.06 eV across c and 3.03 eV along c. In between, the strongest absorption falls back to 0.38 per μm, at 2.94 eV.", "Up to 10 eV, the mean ε₂, smoothed by 0.1 eV, has peaks of 7.5 at 4.2 eV, 6.4 at 6.3 eV and 5.9 at 8.2 eV.", "The mean index rises by 0.1640 from 656 to 486 nm, for an Abbe number of 10.0, which doesn't count, since the crystal absorbs at or near those wavelengths.", "Sunlight (AM1.5G) offers 6.1 mA/cm² above the band gap of 2.51 eV, of which a film 500 nm thick on a mirror, with no reflection at its front, absorbs 2.3. With only the radiative loss of a perfect absorber with that gap, a film's efficiency would be 4.6%. That is as uncertain as the absorption near the edge.", "The shift exceeds the gap that it corrects, so the strength of the absorption near the edge is uncertain. Where that absorption is strong, the index is uncertain too, even at long wavelengths. In a magnet one shift for all transitions is crude, and those within an ion's own shell, which colour many such crystals, are missing. With uranium, spin–orbit coupling could lower the edge by anything from almost nothing to about 1.2 eV, and no value from this spectrum is corrected for that. If p, d or f levels of uranium form a band edge, spin–orbit coupling mixes them, which can brighten a weak or forbidden transition, though not one that parity forbids, and can shrink the spread between polarisations. r²SCAN+rVV10 misplaces the f levels of uranium, so the transitions from or to them are unreliable.", "The order of its spins splits polarisations that the given structure makes alike, so the spread of the onsets is unsure, and the birefringence may owe something to that order.", "The remaining notes are on the crystal's structure and ground state.", "The ground state's band edges weren't searched for again with spin–orbit coupling, so its gap with that may be too wide."]}, "run_times": {"this_property": ["HSE06 single point with band energies, 2 runs (36 atoms, 4 k-points, bands at 3 k-points, spin-polarised): 6.7 to 6.8 min each on 32 vCPUs (AMD EPYC).", "PBEsol+U single point, 2 runs (36 atoms, 4 k-points, spin-polarised): 27 to 39 s each on 4 vCPUs (AMD EPYC).", "PBEsol+U single point (36 atoms, 4 k-points, spin-polarised): 1.8 min on 16 vCPUs (Intel Xeon).", "PBEsol+U search for the lowest filling of the orbitals (36 atoms, 4 k-points, spin-polarised, light settings): 25 s on 4 vCPUs (AMD EPYC).", "r²SCAN+rVV10 single point with independent-particle optics, 2 runs (36 atoms, 54 k-points, spin-polarised): 3.9 min (1 k-point for the optics, 171 empty bands) and 70 min (290 empty bands, k·p interpolation between the k-points) on 16 vCPUs.", "Together these used 27 vCPU-hours."]}}